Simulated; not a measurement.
{"formula": "Sr8Au2N", "space_group": "C2/m", "property": "orbital make-up of the electronic states", "method": {"name": "r²SCAN+rVV10, with Löwdin's projections of the states", "program": "our DFT code", "known_error": "In our tests on 61 crystals, our DFT code and VASP agreed within 0.05 eV on a centre and 1 point on a share nine times in ten, but another choice of orbitals often changes a share by 10 to 60% of itself, and typically moves a centre by 0.1 eV, or by 0.3 for an early metal's d and 0.7 for a metal's p."}, "notes": ["Our DFT code projects the states on free atoms' orbitals, made orthogonal by Löwdin's method, and our own script averages over energy, so counts and shares are approximate.", "The values leave out spin–orbit coupling."], "caution": "The crystal's structure or ground state is in some doubt; see the notes after the results.", "structure": {"cell": {"a": 14.392, "b": 7.476, "c": 7.945, "beta": 90.05}, "sites": [["Sr", "4i", 0.1843, 0, 0.096], ["Sr", "4i", 0.3028, 0, 0.5925], ["Sr", "8j", 0.034, 0.2343, 0.7732], ["Au", "4i", 0.1029, 0, 0.4612], ["N", "2a", 0, 0, 0]], "relaxed_in": "r²SCAN+rVV10", "starting_structure": "a calculated one from the Alexandria database"}, "values": {"filled_shells": null, "shares_at_the_fermi_level_percent": null}, "ground_state": {"method": "r²SCAN+rVV10", "program": "our DFT code", "energy_above_hull_meV_per_atom": 71, "magnetic_order": "ferromagnetic", "kind_of_order_is_decided_in_this_method": false}, "notes_on_the_results": {"notes": ["A run for this analysis departs from the ground state's: a moment differs by 0.77 μB. So one of the two isn't converged, or they are in different states. For that reason its figures, which follow, don't count as the crystal's values. Filled states per atom, of the shells that this analysis covers, with their centre, and in brackets their mean energies around the 10% and the 90% mark: Au 5d, 9.9 electrons at −4.79 eV (−5.31 to −4.35); N 2p, 4.9 electrons at −2.30 eV (−2.65 to −1.16). Energies are from the Fermi level, and states are counted down to −12 eV. A shell may have gaps between its marks, and a little weight in a distant band can pull either one far out.", "A run for this analysis departs from the ground state's: a moment differs by 0.77 μB. So one of the two isn't converged, or they are in different states. For that reason its figures, which follow, don't count as the crystal's values. States at the Fermi level, per eV and per atom of each element: Sr 4d 0.542, Au 5d 0.025 and N 2p 0.152. So the states there are 71% Sr 4d, 1% Au 5d, 3% N 2p and 25% in other orbitals. The d shell of Sr is wide enough to take in part of its neighbours' states, so its share can be too high. All the states, of both spins, per eV and atom: 0.552 at the Fermi level. Below it they average 0.614 over 0.3 eV and 0.520 over 1.5 eV, and above it 1.087 and 0.980. Averaged over about 0.1 eV, the curve that gives those means has 0.873 at its own Fermi level, so the figures at the Fermi level depend much on how the states are smeared and sampled. Within 1.5 eV of the Fermi level, and averaged over about 0.1 eV, that density is highest (1.18) at +1.40 eV. It is lowest (0.34) at −1.10 eV.", "The remaining notes are on the crystal's structure and ground state.", "The magnetic order is undecided, since no order with opposed spins was tried. DFT often gives a metal weak moments that the real one lacks, so this one's may not be real."]}, "run_times": {"this_property": ["Our DFT code, r²SCAN+rVV10 single point with density of states, 4 runs (11 atoms, 900-point k-mesh for the density of states, spin-polarised): from 12 min (448 k-points) to 26 min (180 k-points) on 16 vCPUs (Intel Xeon), summing to 67 min.", "Of these, the runs added for the analysis of the shells (methods run: r²SCAN+rVV10) used 10 vCPU-hours.", "Of these, the runs added for the analysis of the Fermi level (methods run: r²SCAN+rVV10) used 7.9 vCPU-hours.", "A calculation may also rest on runs that weren't added for it."]}}